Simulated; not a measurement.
{"formula": "ZrCoAl3", "space_group": "Pnma", "property": "optical response and colour of a metal", "method": {"name": "r²SCAN", "program": "dft", "known_error": "In our tests on 21 metals, its reflectance near 633 nm missed the measured one by 4 percentage points in the median, but by 19 to 28 in copper, TiN and AuAl₂, and in an earlier test by 38 in VN."}, "notes": ["The spectrum is that of independent particles, without local fields or spin–orbit coupling. The free electrons' damping isn't calculated, but taken as 0.1 eV. The transitions between bands are smeared by 0.1 eV, and their lifetimes, which would smooth peaks and dips, are left out.", "A reflectance is a flat surface's at normal incidence, and the colour is that of its mirror reflection in daylight. They and ε are means over polarisations. The film is free-standing and has that mean ε, and the sunlight is AM1.5G. The sphere is far smaller than the wavelength, and a value for a range is a mean over photon energy. The dip is the lowest clear local minimum from 390 to 750 nm, and its place is only rough.", "The lowest plasmon is taken as the first energy at which ε₁ rises through zero with an ε₂ under 2, or under 5 if that zero is sharp. The strongest peak of energy loss can lie far higher. Over 8 eV ε₁ often grazes zero, so the plasmon can be many eV wide, and another zero could have counted. Its energy hasn't been tested against measurement.", "The remaining notes are on the crystal's structure and ground state.", "r²SCAN puts the magnetic metals Cr, Fe and Co too low in energy beside many of their compounds, so one that has been made can seem unstable, most of all where that element is among its competing phases."], "structure": {"cell": {"a": 7.949, "b": 3.912, "c": 10.195}, "sites": [["Zr", "4c", 0.1921, 0.25, 0.0153], ["Co", "4c", 0.1064, 0.25, 0.3522], ["Al", "4c", 0.0536, 0.25, 0.581], ["Al", "4c", 0.3538, 0.25, 0.72], ["Al", "4c", 0.3888, 0.25, 0.2961]], "relaxed_in": "r²SCAN", "starting_structure": "a calculated one from the Alexandria database"}, "values": {"unscreened_plasma_energy_of_free_electrons_eV": 3.03, "least_unscreened_plasma_energy_over_polarisations_eV": 2.05, "polarisation_of_plasmon_and_onset": "along b", "lowest_plasmon_eV": 16.97, "interband_onset_eV": null, "reflectance_percent": {"450 nm": 48, "550 nm": 45, "633 nm": 47, "650 nm": 47}, "permittivity_at_633_nm": {"ε1": 5.0, "ε2": 17}, "dip_in_reflectance": {"wavelength_nm": 570, "reflectance_percent": 44}, "interband_ε2": {"0.5 eV": 58, "0.75 eV": 35, "1 eV": 24, "1.25 eV": 17, "1.5 eV": 18, "2 eV": 16, "3 eV": 17, "5 eV": 11}, "colour_CIELAB": {"L*": 73, "a*": 1, "b*": -2, "C*": 2}, "sunlight_absorbed_by_an_opaque_piece_percent": 48, "daylight_through_a_10_nm_film_percent": 27, "width_of_hyperbolic_range_eV": 0.0, "absorption_of_a_small_sphere_in_water_um2_per_um3": {"400 to 700 nm": 12, "700 to 1350 nm": 6.4}, "mean_interband_ε2_from_800_to_2500_nm": 28}, "ground_state": {"method": "r²SCAN", "program": "dft", "energy_above_hull_meV_per_atom": 96, "magnetic_order": "none"}, "notes_on_the_results": {"notes": ["The free electrons' plasma energy is 3.03 eV (2.0 along a, 4.3 along b and 2.3 along c). The plasmon is given for light polarised along b, where the crystal conducts best. That polarisation's ε₁ first rises through zero at 1.38 eV, but with an ε₂ of 15 that is too damped to count as a plasmon. The lowest zero that is sharp, or has little loss, is the plasmon at 16.97 eV.", "For light polarised along b, the ε₂ of the transitions between bands is already over 1 at 0.3 eV, the lowest energy that is looked at, so no onset is given. A clear window, in which it stays under 1 just above the plasmon, is looked for only where the plasmon lies under 5 eV.", "At 633 nm, depending on the polarisation, it reflects 48% along a, 42% along b and 50% along c, a contrast of 7 points by the unrounded values.", "The absorption of a small sphere of it in water has no strong, clear peak between 0.5 and 5 eV, but rises to 46 μm² per μm³ by 5 eV. The sphere's plasmon needs ε₁ near −3.5 and a small ε₂.", "From 3.25 eV to 4.47 eV, ε₁ is negative for one polarisation and positive for another, and that is the widest of several such stretches. But to count as hyperbolic it has to be larger in size than ε₂ in both, and no such range is 0.05 eV wide. Within that stretch it comes nearest at 4.16 eV, where ε is −0.64 + 12i along a, −1.7 + 12i along b and 2.7 + 14i along c."]}, "run_times": {"this_property": ["r²SCAN single point with independent-particle optics (20 atoms, 192 k-points, 96-point k-mesh for the optics, 215 bands, k·p interpolation between the k-points): 75 s on 16 vCPUs (Intel Xeon)."]}}